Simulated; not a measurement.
{"formula": "LuNiF6", "space_group": "C2/m", "property": "orbital make-up of the electronic states", "method": {"name": "r²SCAN+U (U = 2.4 eV on Ni), with Löwdin's projections of the states", "program": "our DFT code", "known_error": "In our tests on eleven compounds of Cr to Ni, VASP's U, which acts on other orbitals than our DFT code's, gave the d states 1 to 9 points more of the valence edge, in one made the lowest empty state another band's, and moved the d states' centre up by up to 0.4 eV and the anion's p down by up to 0.6 in the five where those were compared, while another choice of orbitals often changes a share by 10 to 60% of itself."}, "notes": ["Our DFT code projects the states on free atoms' orbitals, made orthogonal by Löwdin's method, and our own script averages over energy, so counts and shares are approximate.", "A shell's centre is the mean energy of the middle 80% of its filled states, over all its element's atoms, and its marks are the means around their 10% and 90% points. Its count includes its share of the bonds, so a formally empty shell has one too.", "What a shell has below the lowest energy that is counted, as in the 2s bands of N, O and F, is left out, so its count can be short.", "Energies are from the valence-band top, and states are counted down to −12 eV. A shell may have gaps between its marks, so its centre is a mean and needn't be a level. Weight in a distant band can pull a mark far out, and the centre too.", "The U lowers the filled states of the shell that it acts on and raises the empty ones, so these figures depend on its size.", "The shares of the highest filled and the lowest empty state are means over any states that are degenerate with them. Those within 0.3 eV can differ, since a flatter band nearby can outweigh that state.", "The rest of the states lies in shells that aren't named, such as most elements' outer s, or in no orbital, as between the atoms. Most metals' empty p shells aren't projected on, so their neighbours' counts and shares take in part of that weight.", "The d shell of Lu is wide enough to take in part of the neighbours' states, so its weight in the filled states can be too high.", "r²SCAN puts Lu's filled 4f levels too high, so their centre is too shallow, and their share of the highest filled states can be too high.", "These states are calculated without spin–orbit coupling, which would split Lu 4f.", "The remaining notes are on the crystal's structure and ground state.", "In our tests on five chlorides and bromides, the gap in r²SCAN with a U was up to 1.5 eV too narrow. We have tested no fluoride, whose gap may be several eV too narrow.", "r²SCAN+U can choose the wrong magnetic order, or give one to a crystal that really has none.", "With a U, an order of the d orbitals can distort a crystal far more than it really does."], "caution": "The crystal's structure or ground state is in some doubt; see the notes after the results.", "values": {"filled_shells": {"Lu 5d": {"electrons_per_atom": 0.9, "centre_eV": -3.24, "lower_mark_eV": -5.2, "upper_mark_eV": -1.8}, "Lu 4f": {"electrons_per_atom": 14.0, "centre_eV": -1.26, "lower_mark_eV": -2.0, "upper_mark_eV": -0.9}, "Ni 3d": {"electrons_per_atom": 7.8, "centre_eV": -3.47, "lower_mark_eV": -5.6, "upper_mark_eV": -1.1}, "F 2p": {"electrons_per_atom": 5.6, "centre_eV": -2.83, "lower_mark_eV": -5.0, "upper_mark_eV": -1.2}}, "shares_within_0.3_eV_of_the_valence_band_top_percent": {"F 2p": 54, "Ni 3d": 26, "Lu 4f": 17, "Lu 5d": 1, "the rest": 2}, "shares_within_0.3_eV_of_the_conduction_band_bottom_percent": {"Ni 3d": 56, "F 2p": 38, "Lu 5d": 2, "Lu 4f": 1, "the rest": 3}, "shares_of_the_highest_filled_state_percent": {"F 2p": 57, "Ni 3d": 26, "Lu 4f": 15, "the rest": 2}, "shares_of_the_lowest_empty_state_percent": {"Ni 3d": 59, "F 2p": 32, "Lu 5d": 5, "the rest": 4}, "other_spins_edge_below_the_valence_band_top_eV": 0.81, "other_spins_edge_above_the_conduction_band_bottom_eV": 1.61, "top_and_bottom_have_opposite_spins": false}, "structure": {"cell": {"a": 9.059, "b": 5.675, "c": 5.429, "beta": 123.92}, "sites": [["Lu", "2a", 0, 0, 0], ["Ni", "2d", 0, 0.5, 0.5], ["F", "4i", 0.2729, 0, 0.3861], ["F", "8j", 0.0547, 0.2625, 0.7869]], "relaxed_in": "r²SCAN+U (U = 2.4 eV on Ni)", "starting_structure": "a calculated one from the Alexandria database"}, "ground_state": {"method": "r²SCAN+U", "program": "our DFT code", "energy_above_hull_meV_per_atom": 70, "magnetic_order": "ferromagnetic", "kind_of_order_is_decided_in_this_method": false}, "notes_on_the_results": {"notes": ["The remaining notes are on the crystal's structure and ground state.", "The crystal's relaxation moved far from the starting structure.", "The crystal's relaxation began in space group Fm-3m with 8 atoms in the primitive cell, and didn't keep that symmetry.", "The magnetic order is undecided, since the lowest states are too close to rank with confidence.", "The gap depends on the order: in r²SCAN+U and on the same k-points, another state, with opposed spins and no net moment, has a gap that is 0.09 eV wider.", "The electrons with a U may settle in several states, and this is the lowest that a search found in this cell."]}, "run_times": {"this_property": ["Our DFT code, r²SCAN+U single point with density of states (8 atoms, 7×7×7 k-mesh, 12×12×12 k-mesh for the density of states, spin-polarised): 56 s on 16 vCPUs (Intel Xeon)."]}}